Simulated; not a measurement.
{"material": "Pt₇Cu on Si(001)", "family": "metallic compounds on silicon and germanium", "design": {"semiconductor": "Si", "face": "(001)", "contact": "Pt7Cu"}, "name": "Pt₇Cu on Si(001)", "semiconductor": "Si", "semiconductor_face": "(001)", "contact": "Pt7Cu", "contact_structure": "relaxed from COD 9017665", "contact_space_group": "Fm-3m", "spin": "none, so any magnetic order is left out", "terminating_element": null, "segregated_element": null, "method": "Periodic cells of alternating semiconductor and contact, each with two interfaces and its own orientation of the contact, which takes the strain. The learned potential PET-MAD chose each cell's endings and arrangement. Our DFT code then relaxed all but the semiconductor's middle in r²SCAN (PAW, 480 eV). A barrier joins r²SCAN's Fermi level to the bulk's HSE06 band edges through the electrostatic potential in that middle, with spin–orbit coupling in the valence edge. It and the interface energy are means of the cell's two interfaces. The interface energy is against the bulk semiconductor and the strained contact, whose strain energy is the learned potential's, at the chemical potentials given, which are in the middle of any range that is left free, and against the pure element for any added atoms. That with no reservoir has each cell at the potentials that favour it least, of those that the two crystals allow. A relaxation has settled once its forces are under 0.12 eV/Å and the next step promises under 0.03 eV, or once they are under 0.35 eV/Å and two steps have gained under 0.03 eV.", "check_against_measurements": {"summary": "This method failed its comparison with measurements on such contacts. Against published barriers of 12 compound contacts on Si and Ge, half of them sputtered nitrides and most with one reading, it was 0.30 eV off (root mean square). The difference between two contacts was 0.36 eV off, which is worse than the 0.26 eV of predicting none, and had the right sign in only 7 of 18 pairs that differ by 0.2 eV or more. Three of the nitrides, including the worst miss, had an amorphous layer at the interface, which the calculation lacks, but it fails without them too. SiGe and interface energies are unchecked. So these values are this method's, and aren't known to be a real contact's.", "properties": {}}, "notes": ["every interface is clean and at 0 K; the search lets the outer 3 to 4 Å of each crystal mix, which for a reactive metal can take up most or all of the contact, as that may be only 11 Å thick", "the search is short and can miss the lowest arrangement, and the barriers have no image lowering or band bending", "the k-mesh is shifted to leave out the zone's centre, so states at a band's very edge aren't sampled; a negative barrier means that the Fermi level lies in the band, and its size is rough", "VASP supplied the band edges' small steps from the k-mesh to the true extrema, and the spin–orbit shift"], "caution": "Some of these results are doubtful; see the notes after them.", "electron_barrier_eV": 0.62, "hole_barrier_eV": 0.5, "hse06_band_gap_eV": 1.12, "interface_energy_J_per_m2": -3.5, "interface_energy_with_no_reservoir_J_per_m2": -3.46, "values_are": "means over the cells", "cells_without_a_result": 0, "barrier_standard_error_eV": 0.14, "barrier_standard_error_is": "from the 0.14 eV by which such a contact's cells usually scatter", "chemical_potentials_against_the_elements_eV": {"Si": 0.0, "Pt": -0.05, "Cu": -0.36}, "cells": [{"contact_face": "(111)", "contact_strains_percent": [-1.5, -5.2], "area_angstrom2": 74.0, "formula": "Cu10Pt77Si96", "electron_barrier_eV": 0.62, "hole_barrier_eV": 0.5, "interface_energy_J_per_m2": -3.5, "rough_electron_barriers_at_the_semiconductors_upper_and_lower_faces_from_the_field_in_its_middle_eV": [0.54, 0.71], "depth_of_the_deepest_atom_whose_bonding_differs_from_the_bulks_angstrom": 4.1, "k_mesh": [6, 2, 1], "largest_force_eV_per_angstrom": 0.098, "relaxation_settled": true, "thickest_mixed_layer_angstrom": 7.3, "contact_atoms": 87, "contact_atoms_over_3.6_angstrom_from_the_semiconductors": 20, "structure_from_the_learned_potential": {"lattice_angstrom": [[3.846, 3.846, 0.0], [-11.539, 7.693, 0.0], [-2.051, 2.472, 41.852]], "species": ["Si", "Si", "Si", "Cu", "Cu", "Cu", "Pt", "Pt", "Pt", "Pt", "Pt", "Pt", "Si", "Si", "Si", "Pt", "Pt", "Pt", "Pt", "Si", "Pt", "Si", "Pt", "Si", "Pt", "Pt", "Pt", "Cu", "Si", "Si", "Pt", "Pt", "Pt", "Pt", "Si", "Si", "Pt", "Si", "Pt", "Si", "Pt", "Si", "Si", "Si", "Si", "Si", "Si", "Si", "Si", "Si", "Si", "Si", "Si", "Si", "Si", "Si", "Si", "Si", "Si", "Si", "Si", "Si", "Si", "Si", "Si", "Si", "Si", "Si", "Si", "Si", "Si", "Si", "Si", "Si", "Si", "Si", "Si", "Si", "Si", "Si", "Si", "Si", "Si", "Si", "Si", "Si", "Si", "Si", "Si", "Si", "Si", "Si", "Si", "Si", "Si", "Si", "Si", "Si", "Si", "Si", "Si", "Si", "Si", "Si", "Si", "Si", "Si", "Si", "Pt", "Pt", "Si", "Si", "Si", "Pt", "Pt", "Pt", "Si", "Pt", "Pt", "Pt", "Si", "Si", "Si", "Pt", "Pt", "Pt", "Pt", "Pt", "Pt", "Pt", "Si", "Pt", "Si", "Si", "Si", "Si", "Pt", "Pt", "Pt", "Pt", "Pt", "Pt", "Cu", "Cu", "Cu", "Si", "Si", "Pt", "Pt", "Pt", "Pt", "Pt", "Pt", "Pt", "Pt", "Pt", "Pt", "Pt", "Pt", "Cu", "Cu", "Cu", "Pt", "Pt", "Pt", "Pt", "Pt", "Pt", "Pt", "Pt", "Pt", "Pt", "Pt", "Pt", "Pt", "Pt", "Pt", "Pt", "Pt", "Pt", "Pt", "Pt", "Pt"], "cartesian_positions_angstrom": [[-3.69, 8.347, -17.281], [-4.762, 3.977, -17.183], [-8.045, 7.242, -17.23], [-10.678, 7.78, -16.854], [-0.399, 5.121, -16.831], [0.219, 2.499, -16.794], [2.061, 4.428, -16.675], [-8.631, 9.499, -16.813], [-2.762, 6.227, -16.787], [-2.446, 3.351, -16.614], [-5.743, 9.292, -16.612], [-5.927, 6.148, -16.556], [-2.041, 5.094, -14.884], [-2.224, 1.858, -14.749], [1.993, 2.658, -14.832], [-4.364, 4.702, -14.791], [-7.354, 7.927, -14.859], [-3.661, 8.022, -14.74], [-0.109, 0.579, -14.413], [-6.412, 10.135, -14.485], [-0.399, 3.373, -14.374], [-5.495, 6.728, -13.963], [-0.338, 5.945, -13.51], [-1.922, 7.744, -13.024], [-8.444, 6.196, -13.073], [-9.32, 8.811, -13.012], [1.601, 4.052, -12.402], [-6.68, 8.504, -12.398], [0.031, 0.818, -11.968], [-1.06, 3.84, -12.01], [-3.939, 7.735, -11.759], [-3.489, 4.104, -11.748], [-5.931, 5.95, -11.652], [-1.6, 6.022, -11.099], [-8.649, 10.112, -11.18], [0.772, 5.763, -10.859], [-10.172, 6.877, -10.872], [-7.959, 5.8, -10.281], [0.298, 2.56, -10.416], [-3.93, 5.926, -10.191], [-7.741, 8.311, -9.989], [-1.581, 1.985, -9.018], [-5.938, 5.792, -8.888], [-5.966, 9.524, -8.774], [-9.575, 9.534, -8.826], [-2.042, 5.828, -8.781], [2.027, 3.88, -7.592], [-1.895, 3.836, -7.55], [-5.785, 3.893, -7.479], [-5.808, 7.63, -7.446], [-9.671, 7.635, -7.44], [3.821, 3.852, -6.083], [-3.851, 7.694, -6.109], [-7.726, 7.676, -6.101], [0.054, 3.86, -6.191], [-3.824, 3.849, -6.145], [0.0, 1.923, -4.76], [-7.693, 5.77, -4.76], [-7.693, 9.616, -4.76], [0.0, 5.77, -4.76], [-3.846, 5.77, -4.76], [-5.77, 9.616, -3.4], [-1.923, 5.77, -3.4], [-5.77, 5.77, -3.4], [1.923, 1.923, -3.4], [-1.923, 1.923, -3.4], [-9.616, 7.693, -2.04], [-1.923, 7.693, -2.04], [-5.77, 7.693, -2.04], [1.923, 3.846, -2.04], [-1.923, 3.846, -2.04], [-3.846, 7.693, -0.68], [0.0, 3.846, -0.68], [-3.846, 3.846, -0.68], [-7.693, 7.693, -0.68], [3.846, 3.846, -0.68], [-7.693, 5.77, 0.68], [0.0, 5.77, 0.68], [-3.846, 5.77, 0.68], [-7.693, 9.616, 0.68], [0.0, 1.923, 0.68], [-1.923, 5.77, 2.04], [1.923, 1.923, 2.04], [-1.923, 1.923, 2.04], [-5.77, 5.77, 2.04], [-5.77, 9.616, 2.04], [-1.923, 7.693, 3.4], [1.923, 3.846, 3.4], [-1.923, 3.846, 3.4], [-5.77, 7.693, 3.4], [-9.616, 7.693, 3.4], [0.0, 3.846, 4.76], [-7.693, 7.693, 4.76], [3.846, 3.846, 4.76], [-3.846, 3.846, 4.76], [-3.846, 7.693, 4.76], [-0.002, 5.734, 6.115], [-7.792, 9.624, 6.079], [-0.009, 1.922, 6.085], [-3.839, 5.782, 6.107], [-7.632, 5.808, 6.23], [-5.831, 9.675, 7.332], [-1.898, 1.773, 7.431], [-1.918, 5.709, 7.482], [-9.672, 9.622, 7.478], [-5.222, 5.657, 8.009], [-2.452, 3.719, 8.616], [-9.757, 7.678, 8.787], [-3.517, 7.13, 8.98], [-7.322, 6.246, 8.862], [-4.797, 3.57, 9.013], [-5.761, 8.051, 8.983], [1.931, 3.75, 8.98], [-1.064, 2.082, 9.812], [-7.654, 11.096, 10.297], [-8.247, 8.402, 10.477], [-1.659, 4.212, 10.856], [-5.552, 9.333, 10.991], [0.717, 3.884, 10.99], [-1.558, 6.651, 11.135], [-3.858, 7.478, 11.268], [1.034, 1.505, 11.188], [-7.105, 6.37, 11.336], [-3.834, 5.042, 11.819], [-2.687, 2.446, 12.383], [-8.899, 10.152, 12.688], [-5.548, 7.237, 12.908], [-6.534, 4.658, 13.172], [-1.194, 4.75, 13.198], [-8.446, 6.842, 13.252], [-6.624, 9.449, 13.227], [-10.804, 8.253, 13.399], [1.113, 4.117, 13.547], [-4.364, 3.534, 13.664], [-3.139, 6.203, 13.808], [-0.936, 2.125, 14.028], [-8.084, 8.852, 15.067], [2.651, 3.8, 15.318], [-4.124, 7.497, 15.481], [-3.274, 4.595, 15.551], [-1.366, 6.51, 15.631], [-0.246, 3.721, 15.596], [-5.842, 5.352, 15.686], [-8.335, 6.194, 15.704], [-2.518, 2.136, 15.879], [-6.335, 7.78, 16.087], [-10.375, 7.868, 15.831], [-6.886, 6.434, 17.945], [-1.749, 5.159, 18.036], [3.391, 3.938, 17.913], [-7.577, 9.054, 17.857], [-4.958, 8.402, 17.996], [-9.464, 7.125, 17.871], [-2.384, 7.717, 17.966], [-3.666, 3.249, 18.043], [-4.31, 5.802, 17.984], [-1.055, 2.627, 18.054], [1.448, 2.048, 17.189], [0.833, 4.516, 18.033], [-6.052, 9.464, 20.252], [-4.75, 4.328, 20.368], [0.388, 3.013, 20.301], [-5.393, 6.916, 20.357], [-7.966, 7.533, 20.266], [-3.422, 8.802, 20.31], [-0.274, 5.59, 20.379], [-2.839, 6.236, 20.428], [-2.205, 3.675, 20.437], [-10.515, 8.182, 20.223], [2.312, 4.966, 20.313], [-8.608, 10.091, 20.194], [-3.909, 7.259, 22.736], [-2.653, 2.132, 22.742], [-9.045, 8.572, 22.641], [-8.416, 5.986, 22.558], [-5.832, 5.325, 22.746], [-6.484, 7.915, 22.762], [-3.285, 4.695, 22.838], [-0.738, 4.056, 22.758], [-1.358, 6.614, 22.777], [1.831, 3.427, 22.568], [-7.144, 10.47, 22.642], [-0.103, 1.492, 22.687]]}, "structure_relaxed_in_r2scan": {"lattice_angstrom": [[3.846, 3.846, 0.0], [-11.539, 7.693, 0.0], [-2.04, 2.473, 41.869]], "species": ["Si", "Si", "Si", "Cu", "Cu", "Cu", "Pt", "Pt", "Pt", "Pt", "Pt", "Pt", "Si", "Si", "Si", "Pt", "Pt", "Pt", "Pt", "Si", "Pt", "Si", "Pt", "Si", "Pt", "Pt", "Pt", "Cu", "Si", "Si", "Pt", "Pt", "Pt", "Pt", "Si", "Si", "Pt", "Si", "Pt", "Si", "Pt", "Si", "Si", "Si", "Si", "Si", "Si", "Si", "Si", "Si", "Si", "Si", "Si", "Si", "Si", "Si", "Si", "Si", "Si", "Si", "Si", "Si", "Si", "Si", "Si", "Si", "Si", "Si", "Si", "Si", "Si", "Si", "Si", "Si", "Si", "Si", "Si", "Si", "Si", "Si", "Si", "Si", "Si", "Si", "Si", "Si", "Si", "Si", "Si", "Si", "Si", "Si", "Si", "Si", "Si", "Si", "Si", "Si", "Si", "Si", "Si", "Si", "Si", "Si", "Si", "Si", "Si", "Si", "Pt", "Pt", "Si", "Si", "Si", "Pt", "Pt", "Pt", "Si", "Pt", "Pt", "Pt", "Si", "Si", "Si", "Pt", "Pt", "Pt", "Pt", "Pt", "Pt", "Pt", "Si", "Pt", "Si", "Si", "Si", "Si", "Pt", "Pt", "Pt", "Pt", "Pt", "Pt", "Cu", "Cu", "Cu", "Si", "Si", "Pt", "Pt", "Pt", "Pt", "Pt", "Pt", "Pt", "Pt", "Pt", "Pt", "Pt", "Pt", "Cu", "Cu", "Cu", "Pt", "Pt", "Pt", "Pt", "Pt", "Pt", "Pt", "Pt", "Pt", "Pt", "Pt", "Pt", "Pt", "Pt", "Pt", "Pt", "Pt", "Pt", "Pt", "Pt", "Pt"], "cartesian_positions_angstrom": [[-3.696, 8.402, -17.272], [-4.772, 3.956, -17.181], [-8.056, 7.241, -17.2], [-10.691, 7.801, -16.887], [-0.415, 5.149, -16.865], [0.193, 2.511, -16.825], [2.053, 4.41, -16.699], [-8.63, 9.489, -16.832], [-2.79, 6.262, -16.752], [-2.442, 3.361, -16.604], [-5.774, 9.31, -16.625], [-5.888, 6.149, -16.558], [-2.076, 5.064, -14.86], [-2.237, 1.82, -14.769], [1.976, 2.651, -14.871], [-4.387, 4.682, -14.781], [-7.315, 7.918, -14.856], [-3.697, 8.081, -14.758], [-0.13, 0.541, -14.418], [-6.41, 10.125, -14.47], [-0.427, 3.355, -14.357], [-5.461, 6.731, -13.929], [-0.362, 5.959, -13.539], [-1.973, 7.732, -13.046], [-8.428, 6.193, -13.07], [-9.344, 8.835, -13.053], [1.589, 4.103, -12.412], [-6.68, 8.454, -12.382], [0.04, 0.819, -11.974], [-1.034, 3.883, -11.99], [-3.953, 7.728, -11.71], [-3.46, 4.109, -11.751], [-5.881, 5.886, -11.654], [-1.594, 6.059, -11.084], [-8.636, 10.118, -11.243], [0.766, 5.792, -10.838], [-10.144, 6.878, -10.909], [-7.927, 5.884, -10.315], [0.309, 2.553, -10.43], [-3.934, 5.91, -10.148], [-7.759, 8.404, -9.935], [-1.572, 1.975, -9.014], [-5.965, 5.774, -8.856], [-5.98, 9.544, -8.773], [-9.593, 9.531, -8.792], [-2.053, 5.793, -8.758], [2.031, 3.878, -7.581], [-1.891, 3.811, -7.538], [-5.772, 3.869, -7.474], [-5.787, 7.641, -7.451], [-9.679, 7.641, -7.424], [3.82, 3.851, -6.071], [-3.844, 7.689, -6.106], [-7.721, 7.678, -6.104], [0.056, 3.86, -6.186], [-3.818, 3.847, -6.141], [0.0, 1.923, -4.76], [-7.693, 5.77, -4.76], [-7.693, 9.616, -4.76], [0.0, 5.77, -4.76], [-3.846, 5.77, -4.76], [-5.77, 9.616, -3.4], [-1.923, 5.77, -3.4], [-5.77, 5.77, -3.4], [1.923, 1.923, -3.4], [-1.923, 1.923, -3.4], [-9.616, 7.693, -2.04], [-1.923, 7.693, -2.04], [-5.77, 7.693, -2.04], [1.923, 3.846, -2.04], [-1.923, 3.846, -2.04], [-3.846, 7.693, -0.68], [0.0, 3.846, -0.68], [-3.846, 3.846, -0.68], [-7.693, 7.693, -0.68], [3.846, 3.846, -0.68], [-7.693, 5.77, 0.68], [0.0, 5.77, 0.68], [-3.846, 5.77, 0.68], [-7.693, 9.616, 0.68], [0.0, 1.923, 0.68], [-1.923, 5.77, 2.04], [1.923, 1.923, 2.04], [-1.923, 1.923, 2.04], [-5.77, 5.77, 2.04], [-5.77, 9.616, 2.04], [-1.923, 7.693, 3.4], [1.923, 3.846, 3.4], [-1.923, 3.846, 3.4], [-5.77, 7.693, 3.4], [-9.616, 7.693, 3.4], [0.0, 3.846, 4.76], [-7.693, 7.693, 4.76], [3.846, 3.846, 4.76], [-3.846, 3.846, 4.76], [-3.846, 7.693, 4.76], [-0.002, 5.727, 6.116], [-7.811, 9.634, 6.064], [-0.008, 1.931, 6.085], [-3.847, 5.772, 6.105], [-7.646, 5.794, 6.214], [-5.853, 9.682, 7.299], [-1.892, 1.788, 7.442], [-1.914, 5.713, 7.485], [-9.676, 9.626, 7.481], [-5.219, 5.645, 8.02], [-2.47, 3.73, 8.629], [-9.749, 7.679, 8.756], [-3.597, 7.191, 8.947], [-7.335, 6.223, 8.835], [-4.819, 3.548, 9.014], [-5.856, 8.063, 8.937], [1.945, 3.754, 8.974], [-1.073, 2.07, 9.82], [-7.626, 11.099, 10.26], [-8.229, 8.418, 10.432], [-1.661, 4.229, 10.859], [-5.512, 9.291, 10.95], [0.706, 3.869, 10.984], [-1.589, 6.673, 11.163], [-3.88, 7.438, 11.237], [1.032, 1.492, 11.208], [-7.144, 6.368, 11.33], [-3.809, 5.035, 11.809], [-2.693, 2.475, 12.435], [-8.867, 10.156, 12.645], [-5.555, 7.218, 12.892], [-6.597, 4.658, 13.157], [-1.124, 4.738, 13.192], [-8.465, 6.834, 13.245], [-6.618, 9.436, 13.2], [-10.779, 8.289, 13.448], [1.149, 4.116, 13.493], [-4.449, 3.543, 13.648], [-3.13, 6.186, 13.806], [-0.93, 2.13, 14.047], [-8.084, 8.85, 15.025], [2.619, 3.794, 15.286], [-4.142, 7.465, 15.492], [-3.332, 4.586, 15.538], [-1.395, 6.479, 15.638], [-0.193, 3.705, 15.602], [-5.858, 5.335, 15.721], [-8.33, 6.184, 15.705], [-2.5, 2.164, 15.911], [-6.354, 7.814, 16.094], [-10.414, 7.878, 15.869], [-6.863, 6.443, 17.946], [-1.731, 5.143, 18.014], [3.419, 3.943, 17.871], [-7.548, 9.049, 17.879], [-4.932, 8.403, 17.981], [-9.441, 7.131, 17.882], [-2.364, 7.715, 17.996], [-3.654, 3.246, 18.044], [-4.292, 5.802, 18.028], [-1.03, 2.62, 18.06], [1.479, 2.05, 17.219], [0.865, 4.512, 18.056], [-6.045, 9.452, 20.256], [-4.745, 4.315, 20.375], [0.39, 3.025, 20.332], [-5.388, 6.89, 20.383], [-7.952, 7.538, 20.284], [-3.437, 8.797, 20.316], [-0.261, 5.59, 20.373], [-2.826, 6.232, 20.434], [-2.193, 3.676, 20.41], [-10.508, 8.185, 20.238], [2.328, 4.97, 20.329], [-8.609, 10.095, 20.205], [-3.898, 7.273, 22.769], [-2.639, 2.144, 22.751], [-9.035, 8.578, 22.67], [-8.403, 5.994, 22.58], [-5.818, 5.337, 22.761], [-6.465, 7.917, 22.78], [-3.28, 4.706, 22.824], [-0.722, 4.068, 22.732], [-1.351, 6.627, 22.779], [1.85, 3.428, 22.591], [-7.127, 10.474, 22.659], [-0.087, 1.505, 22.696]]}}], "notes_on_the_results": {"notes": ["in its cell the two crystals have mixed, so the interface isn't abrupt: the barrier there is that of the mixed layer found, and not of the contact's own crystal and face, and the interface energy includes the heat of that reaction, as far as this thin cell and short search let it go"]}, "run_times": ["structure search with the learned potential PET-MAD, 2 runs (120 to 183 atoms): 746 to 873 s each on 16 vCPUs (AMD EPYC, Intel Xeon).", "r²SCAN relaxation in our DFT code (183 atoms): 381 s on 16 vCPUs (AMD EPYC).", "r²SCAN single point in our DFT code (183 atoms): 992 s on 16 vCPUs (AMD EPYC)."]}